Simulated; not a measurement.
{"material": "amorphous SiO₂/largely crystalline HfO₂ with an oxide layer of Ra, at 3.6×10¹⁴ cations/cm²", "family": "thinner and thicker dipole layers between amorphous silica and largely crystalline hafnia", "design": {"dopant": "Ra", "codopant": null, "share": 50, "cations": 4}, "added_cations_1e14_per_cm2": {"Ra": 3.63}, "method": "Learned potentials made this structure. NEP89 quenched the two films, and PET-MAD relaxed them, and then, with every mass set to 25 u, melted the middle of the stack at 5000 K, held it at 3200 K for 4.5 ps, cooled it to 1400 K in 9 ps and then to 100 K, and relaxed it. r²SCAN at 500 eV (PAW, Γ point, dipole correction) then relaxed it for up to 12 steps, towards 0.12 eV/Å. Atoms tagged 0 stayed where the potentials put them, and those tagged 2 moved as one body. The undoped stacks' and crystalline oxides' values were calculated beforehand in the DFT code, with the same PAW files. A threshold shift is the vacuum step of a blank, which is the same stack with a layer of HfO₂, less this stack's. The blank's layer has as many cations as this one. What HSE06 adds to the blank is taken from a blank with eight. No cell was tested for whether bonds still join the silica to the hafnia.", "check_against_measurements": "At this dose the method failed its check. With La, Al and Y, mean shifts from the blank were 0.165 V off, where predicting no shift gives 0.166, though the three came out in the measured order. From the stack with no layer, which wasn't the check's zero, they were 0.05 V off. The measured values were interpolated or scaled from other doses, and the other elements and quantities are unchecked at this one. No measured shift was compared for Ra.", "limits": "There is no silicon channel, gate metal or fixed charge, and the layer was put at the interface by hand. The potentials have no explicit long-range electrostatics. PET-MAD's energies favour large dipoles more than r²SCAN's do, so it probably exaggerates differences between layers. The slab's free faces can set its gap. The melt's height is fixed by an assumed volume for each oxide, which the added thickness mostly repeats.", "note": "This is one small glass. Its step scatters from glass to glass by 0.6 to 1.2 V, depending on the layer, so only the mean of many is a prediction. A state's shares are as the DFT code divides it among the atoms, and another division would give other shares.", "zero_of_the_shifts": "The blank only adds HfO₂ to HfO₂, which should shift nothing, yet its vacuum step lies 0.21 ± 0.05 V from that of the stack with no layer, for an unknown cause. So the zero of these shifts is unsure by about that much, and those from the blank were mostly more negative than the measured ones.", "threshold_shift_of_all_cells_V": {"mean": -0.875, "standard_error": 0.082, "cells": 128, "mean_from_the_stack_with_no_layer": -0.662}, "r2SCAN": {"vacuum_step_hafnia_less_silica_eV": 0.152, "slab_gap_eV": 3.606, "highest_filled_state_shares": {"O": 0.94, "Si": 0.0, "Hf": 0.04, "Ra": 0.02}, "lowest_empty_state_shares": {"O": 0.69, "Si": 0.15, "Hf": 0.04, "Ra": 0.12}, "threshold_shift_V": -1.765, "largest_force_left_eV_per_angstrom": 0.118, "dopants": {"Ra": {"effective_coordination_number": 4.81, "oxygen_bond_angstrom": 2.713, "share_of_its_oxygens_on_Si": 0.33, "share_of_its_oxygens_on_Hf": 0.67}}, "Si_O_Si_bridges": 47, "oxygens_on_one_Si": 2, "O_O_bonds": 0}, "structure_from_the_learned_potentials": {"cell_angstrom": [10.5, 10.5, 28.0], "elements": "O O O O O O Si O O O O Si O Si O O O O O O Si Si O O O Si O O Si Si O O Si O O O Si Si O O O Si O Si O Si O O O O O Si Si Si O O Si Si O Si O Si O Si O O O Si O O O Si O Hf Hf O O Hf O Hf Hf O O Hf O O Hf O O O O O Hf Hf Hf O O O O O O Hf O Hf O O O Hf O Hf O Hf Hf Hf O O Hf O O O O O O Hf O O O O O O O O Hf O O O Hf Hf O O Hf Hf O O Ra O Ra O Ra Ra O O", "tags": "01110010100100101010101110010100001011001011010001100111001001001101110112221122112222222111111122212222122211122111112121111222112112212122211111111111", "positions_angstrom": [[5.513, 0.102, 5.358], [9.61, 0.564, 9.575], [0.006, 6.384, 11.973], [6.266, 7.1, 10.09], [1.048, 9.253, 6.121], [4.401, 6.578, 8.246], [4.33, 3.633, 9.452], [0.268, 1.223, 5.316], [5.674, 1.024, 12.338], [9.171, 1.807, 7.303], [7.974, 6.078, 5.188], [5.645, 2.658, 11.865], [6.774, 4.021, 6.167], [9.333, 6.546, 7.93], [8.12, 0.151, 11.81], [2.059, 8.61, 8.435], [9.669, 8.756, 10.945], [5.366, 3.629, 8.248], [9.35, 6.569, 9.565], [2.837, 3.448, 8.808], [5.112, 7.695, 9.134], [8.251, 4.642, 5.967], [4.279, 4.974, 10.42], [7.99, 6.936, 11.944], [4.579, 3.716, 12.711], [6.03, 10.327, 8.372], [4.247, 4.987, 6.204], [6.353, 0.055, 9.932], [10.263, 1.562, 8.455], [2.51, 8.769, 9.966], [8.074, 7.434, 7.375], [4.642, 2.486, 5.949], [9.298, 1.867, 5.683], [9.106, 3.44, 5.245], [0.148, 0.51, 11.975], [2.879, 0.58, 5.857], [6.547, 10.397, 11.527], [1.519, 6.093, 11.357], [4.71, 0.629, 7.831], [7.489, 8.835, 5.262], [2.39, 0.864, 13.179], [4.408, 0.924, 6.241], [1.827, 7.538, 10.76], [1.762, 0.846, 11.74], [7.22, 0.104, 7.318], [4.246, 5.165, 12.03], [5.75, 8.758, 8.135], [9.016, 5.047, 7.356], [2.831, 7.26, 6.301], [1.862, 2.307, 11.008], [2.204, 10.192, 10.65], [1.318, 0.357, 6.237], [1.547, 7.996, 7.027], [1.565, 3.365, 9.825], [2.727, 5.715, 12.423], [1.333, 4.866, 10.37], [7.268, 7.373, 5.942], [4.265, 6.544, 6.624], [6.171, 8.895, 12.083], [5.257, 3.793, 6.636], [1.049, 0.831, 7.774], [6.422, 7.328, 11.67], [5.643, 7.14, 5.982], [7.098, 10.354, 5.706], [4.848, 2.476, 10.452], [4.095, 8.485, 10.113], [0.276, 7.023, 7.31], [9.508, 10.374, 11.021], [5.38, 6.309, 12.442], [0.198, 2.967, 9.096], [8.124, 0.929, 5.045], [9.358, 7.175, 11.059], [3.724, 2.285, 17.181], [0.443, 1.931, 22.525], [0.443, 7.186, 22.523], [5.696, 3.084, 22.946], [2.223, 10.098, 19.188], [5.504, 3.582, 17.36], [9.197, 8.336, 22.948], [9.194, 9.771, 21.419], [0.43, 0.935, 18.812], [0.367, 10.132, 17.336], [2.188, 8.334, 22.949], [7.443, 7.188, 22.528], [7.443, 0.682, 20.938], [3.942, 0.682, 20.936], [2.193, 4.52, 21.426], [5.694, 8.336, 22.955], [9.194, 5.894, 22.896], [5.666, 4.773, 19.217], [0.58, 4.906, 17.242], [4.106, 10.106, 17.306], [5.725, 8.664, 17.762], [2.263, 8.817, 17.465], [7.464, 0.755, 18.86], [7.314, 7.458, 17.191], [7.447, 3.408, 21.132], [3.943, 5.933, 20.941], [0.446, 5.925, 20.943], [9.18, 10.055, 19.275], [0.445, 3.399, 21.134], [3.943, 7.184, 22.527], [5.69, 0.644, 22.893], [2.192, 9.769, 21.418], [2.198, 2.098, 19.193], [0.443, 8.649, 21.125], [2.196, 5.892, 22.898], [5.695, 4.525, 21.422], [9.41, 8.739, 15.419], [3.928, 0.938, 18.817], [5.838, 1.988, 18.578], [5.693, 9.772, 21.424], [9.197, 4.522, 21.425], [7.459, 6.055, 18.781], [5.724, 7.288, 19.192], [9.15, 7.274, 18.92], [2.199, 3.54, 17.769], [5.688, 10.026, 19.329], [2.191, 3.081, 22.954], [9.236, 3.256, 15.42], [3.944, 3.407, 21.137], [4.049, 7.602, 17.26], [2.122, 9.001, 15.506], [3.949, 6.203, 18.825], [2.193, 4.806, 19.326], [9.192, 0.641, 22.892], [3.944, 8.656, 21.139], [0.443, 0.675, 20.94], [5.848, 3.03, 15.528], [8.999, 2.011, 18.476], [7.442, 5.934, 20.944], [7.456, 4.56, 17.279], [9.144, 8.72, 17.367], [9.194, 3.084, 22.951], [5.691, 5.894, 22.896], [0.496, 7.605, 17.282], [7.444, 1.938, 22.521], [0.444, 6.25, 18.845], [7.442, 8.656, 21.137], [2.192, 0.639, 22.89], [3.942, 1.934, 22.522], [9.414, 3.639, 17.318], [2.232, 7.312, 19.019], [7.357, 10.05, 17.261], [7.421, 4.564, 14.313], [3.837, 4.824, 17.273], [4.336, 0.831, 14.92], [0.644, 2.326, 17.205], [10.422, 0.697, 14.915], [0.75, 7.038, 14.836], [9.247, 4.773, 19.222], [7.059, 3.287, 12.028]]}, "structure_after_r2SCAN": {"cell_angstrom": [10.5, 10.5, 28.0], "elements": "O O O O O O Si O O O O Si O Si O O O O O O Si Si O O O Si O O Si Si O O Si O O O Si Si O O O Si O Si O Si O O O O O Si Si Si O O Si Si O Si O Si O Si O O O Si O O O Si O Hf Hf O O Hf O Hf Hf O O Hf O O Hf O O O O O Hf Hf Hf O O O O O O Hf O Hf O O O Hf O Hf O Hf Hf Hf O O Hf O O O O O O Hf O O O O O O O O Hf O O O Hf Hf O O Hf Hf O O Ra O Ra O Ra Ra O O", "tags": "01110010100100101010101110010100001011001011010001100111001001001101110112221122112222222111111122212222122211122111112121111222112112212122211111111111", "positions_angstrom": [[5.513, 0.102, 5.358], [9.635, 0.571, 9.583], [0.044, 6.398, 11.989], [6.279, 7.089, 10.078], [1.048, 9.253, 6.121], [4.401, 6.578, 8.246], [4.332, 3.624, 9.466], [0.268, 1.223, 5.316], [5.684, 1.013, 12.34], [9.171, 1.807, 7.303], [7.974, 6.078, 5.188], [5.649, 2.642, 11.864], [6.774, 4.021, 6.167], [9.333, 6.546, 7.93], [8.13, 0.144, 11.787], [2.059, 8.61, 8.435], [9.69, 8.753, 10.92], [5.366, 3.629, 8.248], [9.37, 6.569, 9.559], [2.837, 3.448, 8.808], [5.122, 7.69, 9.142], [8.251, 4.642, 5.967], [4.301, 4.969, 10.422], [8.015, 6.928, 11.928], [4.619, 3.713, 12.717], [6.03, 10.327, 8.372], [4.247, 4.987, 6.204], [6.354, 0.066, 9.921], [10.263, 1.562, 8.455], [2.516, 8.748, 9.968], [8.074, 7.434, 7.375], [4.642, 2.486, 5.949], [9.298, 1.867, 5.683], [9.106, 3.44, 5.245], [0.165, 0.482, 12.005], [2.879, 0.58, 5.857], [6.556, 10.404, 11.522], [1.543, 6.068, 11.366], [4.71, 0.629, 7.831], [7.489, 8.835, 5.262], [2.456, 0.806, 13.166], [4.408, 0.924, 6.241], [1.858, 7.477, 10.703], [1.778, 0.807, 11.758], [7.22, 0.104, 7.318], [4.292, 5.154, 12.039], [5.75, 8.758, 8.135], [9.016, 5.047, 7.356], [2.831, 7.26, 6.301], [1.853, 2.255, 10.988], [2.186, 10.149, 10.656], [1.318, 0.357, 6.237], [1.547, 7.996, 7.027], [1.569, 3.337, 9.832], [2.762, 5.704, 12.422], [1.334, 4.823, 10.407], [7.268, 7.373, 5.942], [4.265, 6.544, 6.624], [6.196, 8.888, 12.054], [5.257, 3.793, 6.636], [1.049, 0.831, 7.774], [6.45, 7.317, 11.665], [5.643, 7.14, 5.982], [7.098, 10.354, 5.706], [4.818, 2.456, 10.457], [4.104, 8.488, 10.105], [0.276, 7.023, 7.31], [9.531, 10.372, 11.036], [5.405, 6.316, 12.441], [0.212, 2.973, 9.062], [8.124, 0.929, 5.045], [9.391, 7.17, 11.07], [4.064, 2.017, 17.265], [0.805, 1.686, 22.589], [0.806, 6.94, 22.587], [6.058, 2.839, 23.011], [2.581, 9.846, 19.234], [5.848, 3.309, 17.395], [9.559, 8.09, 23.012], [9.556, 9.526, 21.484], [0.771, 0.672, 18.865], [0.704, 9.865, 17.409], [2.55, 8.088, 23.014], [7.805, 6.942, 22.592], [7.805, 0.436, 21.003], [4.304, 0.436, 21.001], [2.555, 4.275, 21.491], [6.056, 8.09, 23.02], [9.556, 5.648, 22.961], [6.021, 4.516, 19.279], [0.931, 4.643, 17.293], [4.478, 9.845, 17.375], [6.083, 8.402, 17.834], [2.621, 8.568, 17.523], [7.821, 0.496, 18.929], [7.653, 7.181, 17.264], [7.809, 3.162, 21.196], [4.305, 5.688, 21.006], [0.808, 5.679, 21.008], [9.544, 9.807, 19.358], [0.807, 3.153, 21.198], [4.305, 6.938, 22.592], [6.052, 0.398, 22.958], [2.554, 9.523, 21.482], [2.546, 1.843, 19.279], [0.805, 8.403, 21.189], [2.558, 5.646, 22.962], [6.057, 4.279, 21.486], [9.704, 8.453, 15.484], [4.296, 0.677, 18.869], [6.208, 1.725, 18.622], [6.055, 9.527, 21.488], [9.559, 4.277, 21.49], [7.809, 5.782, 18.833], [6.08, 7.034, 19.268], [9.508, 7.007, 18.97], [2.545, 3.269, 17.857], [6.048, 9.772, 19.399], [2.553, 2.835, 23.019], [9.564, 3.017, 15.462], [4.306, 3.161, 21.201], [4.411, 7.331, 17.322], [2.516, 8.848, 15.564], [4.307, 5.945, 18.888], [2.545, 4.559, 19.395], [9.554, 0.396, 22.956], [4.306, 8.41, 21.203], [0.805, 0.429, 21.004], [6.123, 2.774, 15.56], [9.341, 1.743, 18.504], [7.804, 5.689, 21.008], [7.796, 4.301, 17.324], [9.502, 8.453, 17.428], [9.556, 2.838, 23.016], [6.054, 5.648, 22.96], [0.874, 7.34, 17.335], [7.806, 1.692, 22.585], [0.807, 5.989, 18.892], [7.804, 8.41, 21.201], [2.554, 0.393, 22.954], [4.304, 1.688, 22.587], [9.762, 3.376, 17.349], [2.594, 7.06, 19.083], [7.734, 9.773, 17.352], [7.687, 4.314, 14.306], [4.186, 4.56, 17.348], [4.451, 0.559, 14.964], [0.997, 2.061, 17.269], [10.737, 0.455, 15.002], [1.099, 6.823, 14.885], [9.603, 4.514, 19.279], [7.075, 3.262, 11.917]]}, "run_times": ["melt and quench of 2 cells with the learned potential PET-MAD, 64 runs (152 atoms): 1,861 to 4,522 s each on 4 vCPUs (AMD EPYC, Intel Xeon).", "r²SCAN relaxation, 128 runs (152 atoms): 225 to 1,373 s each on 16 vCPUs (AMD EPYC, Intel Xeon).", "HSE06 single point, 4 runs (152 atoms): 377 to 443 s each on 16 vCPUs (AMD EPYC)."]}